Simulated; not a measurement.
{"formula": "Bi2O2Se", "space_group": "C2/c", "property": "large polarons", "method": {"name": "r²SCAN+rVV10, by Fröhlich's model and Feynman's solution of it, from the band masses, the Born charges and the vibrations at Γ, with the response to a field in r²SCAN", "program": "dft", "known_error": "In our tests on six simple semiconductors and halides, the electrons' coupling lay within 20% of the value that follows from measurements in five (listed by Devreese, arXiv:cond-mat/0004497) and was half of it in CuCl (whose measured phonon we took from memory), and holes, edges of d or f bands and compounds of Pb, Bi or Po weren't tested."}, "notes": ["Spin–orbit coupling is left out. Where an edge is made of the levels of Bi or Se, other than s levels, it can change that carrier's mass severalfold, and the other values change with the mass.", "Masses are in electron masses, at the polar phonons' energy from each band edge, and α is the Fröhlich coupling. The model leaves out short-range forces, which can trap a carrier whatever its α.", "Here k is in the reciprocal vectors of the cell that is given.", "The remaining notes are on the crystal's structure and ground state.", "Without spin–orbit coupling, the gap in r²SCAN+rVV10 of a compound of Pb, Bi or Po can be far wider than the real one, as it is in PbTe and Bi₂Te₃.", "With spin–orbit coupling a gap in r²SCAN+rVV10 is usually too narrow, so it needn't be nearer the real one than the gap without."], "caution": "Some of these results are doubtful; see the notes after them.", "structure": {"cell": {"a": 9.985, "b": 6.789, "c": 6.963, "beta": 123.51}, "sites": [["Bi", "8f", 0.1355, 0.1845, 0.1679], ["O", "8f", 0.1146, 0.0965, 0.4808], ["Se", "4e", 0, 0.576, 0.25]], "relaxed_in": "r²SCAN+rVV10", "starting_structure": "a calculated one from the Alexandria database"}, "values": {"electron_frohlich_coupling": 0.928, "electron_polaron_binding_meV": 33, "electron_polaron_mass_m_e": 0.35, "hole_frohlich_coupling": 2.06, "hole_polaron_binding_meV": 73, "hole_polaron_mass_m_e": 1.9, "mean_longitudinal_polar_phonon_meV": 35}, "ground_state": {"method": "r²SCAN+rVV10", "program": "dft", "energy_above_hull_meV_per_atom": 127, "magnetic_order": "none"}, "notes_on_the_results": {"notes": ["ε∞ is 10.20 and ε₀ is 56.5, and 1/ε∞ − 1/ε₀, as a mean over directions, is 0.0790. The longitudinal polar modes that screen most lie between 16 and 63 meV. One mean stands for them only roughly.", "Electrons, at a point near k = (0.5, 0, 0.2): the conductivity mass is 0.30, and α uses ⟨√m⟩² = 0.32. Summed over the polar modes, α is 0.93, and with a mean phonon of 35 meV the length √(ħ/2mω) is 18.4 Å. The polaron is bound by 32.5 meV, and its mass is 0.35. By direction and band, the masses run from about 0.20 to 0.66 or more, so one mass stands for them only roughly.", "Holes, at a point near k = (0, 0.67, 0): the conductivity mass is 1.1, and α uses ⟨√m⟩² = 1.6. Summed over the polar modes, α is 2.06, and with a mean phonon of 34 meV the length √(ħ/2mω) is 8.3 Å. The polaron is bound by 73.0 meV, and its mass is 1.9. With the band's anisotropy, the coupling adds to the polaron's mass, to first order, as α = 2.56 would in a round band. By direction and band, the masses run from about 0.63 to 6.1 or more, so one mass stands for them only roughly. The band is no ellipsoid, and by a rough estimate its warping could change the polaron's mass by a tenth to a fifth. Another valley at a point near k = (0.72, 0.33, −0.3), 0.09 eV further from the gap, is left out.", "Each band within 0.12 eV of an edge is calculated out to 0.4 Å⁻¹ from it, and interpolated smoothly between the calculated directions. The conductivity mass is from the carriers' mean squared speed in those bands, by Boltzmann's weights. Their kT is set to two fifths of the phonons' energy, so that a parabolic band's current would be carried at that energy.", "For the coupling and the range of masses, a band is taken as a parabola in each direction, which understates α and the polaron's mass where it flattens further out. Where it doesn't reach the phonons' energy, the parabola is fitted where it comes nearest to that, and is rough. In the coupling, a split-off band counts by its Boltzmann factor at 300 K, or is left out if it's over 0.04 eV away and flat in some direction. A polaron's mass is the conductivity mass times the factor that Feynman's whole solution gives for the ellipsoid that best fits its band.", "With so narrow a calculated gap, ε∞ and a light band's mass can be far off, and the polarons' values with them.", "The remaining notes are on the crystal's structure and ground state.", "The crystal lies 127 meV per atom above another structure of this formula, one from the Materials Project in space group I4/mmm."]}, "run_times": {"this_property": ["r²SCAN+rVV10 finite-difference Γ-point phonons with their ground state (10 atoms, 80 k-points): 50 s on 16 vCPUs (AMD EPYC).", "r²SCAN DFPT permittivity and Born charges with their ground state (10 atoms, 80 k-points, further k-points of its own for the field's response): 47 s on 16 vCPUs (AMD EPYC).", "r²SCAN+rVV10 single point with band energies, 2 runs (10 atoms, 48 k-points): 7 s (bands at 196 k-points) and 11 s (bands at 197 k-points) on 16 vCPUs (AMD EPYC).", "r²SCAN+rVV10 single point with band energies, 7 runs (10 atoms, 48 k-points): from 6 s (bands at 1 k-point) to 22 s (bands at 30 k-points) on 4 vCPUs, summing to 85 s.", "Together these used 36 vCPU-minutes."]}}